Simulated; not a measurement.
{"formula": "ScMoB4", "space_group": "P6/mmm", "property": "orbital make-up of the electronic states", "method": {"name": "r²SCAN, with Löwdin's projections of the states", "program": "our DFT code", "known_error": "In our tests on 61 crystals, our DFT code and VASP agreed within 0.05 eV on a centre and 1 point on a share nine times in ten, but another choice of orbitals often changes a share by 10 to 60% of itself, and typically moves a centre by 0.1 eV, or by 0.3 for an early metal's d and 0.7 for a metal's p."}, "notes": ["Our DFT code projects the states on free atoms' orbitals, made orthogonal by Löwdin's method, and our own script averages over energy, so counts and shares are approximate.", "A shell's centre is the mean energy of the middle 80% of its filled states, over all its element's atoms, and its marks are the means around their 10% and 90% points. Its count includes its share of the bonds, so a formally empty shell has one too.", "Energies are from the Fermi level, and states are counted down to −17 eV. A shell may have gaps between its marks, so its centre is a mean and needn't be a level. Weight in a distant band can pull a mark far out, and the centre too.", "Densities of states are of both spins, and are converged to about 5%, except beside narrow peaks and in dips. Those at the Fermi level are averaged over about 0.1 eV, so beside a steep edge they take in its tail.", "The rest of the states lies in shells that aren't named, such as most elements' outer s, or in no orbital, as between the atoms. Most metals' empty p shells aren't projected on, so their neighbours' counts and shares take in part of that weight.", "The d shell of Sc is wide enough to take in part of the neighbours' states, so its weight in the filled states and at the Fermi level can be too high."], "caution": "The crystal's structure or ground state is in some doubt; see the notes after the results.", "values": {"filled_shells": {"Sc 3d": {"electrons_per_atom": 2.0, "centre_eV": -3.37, "lower_mark_eV": -9.0, "upper_mark_eV": -0.9}, "Mo 4d": {"electrons_per_atom": 5.0, "centre_eV": -4.36, "lower_mark_eV": -9.2, "upper_mark_eV": -0.9}, "B 2p": {"electrons_per_atom": 2.5, "centre_eV": -5.55, "lower_mark_eV": -10.2, "upper_mark_eV": -2.6}}, "states_at_the_fermi_level_per_eV_per_atom": 0.31, "mean_states_per_eV_per_atom_in_ranges_from_the_fermi_level": {"−1.5 to 0 eV": 0.17, "−0.3 to 0 eV": 0.23, "0 to 0.3 eV": 0.39, "0 to 1.5 eV": 0.4}, "shares_at_the_fermi_level_percent": {"Mo 4d": 54, "B 2p": 27, "Sc 3d": 15, "the rest": 3}, "states_at_the_fermi_level_per_eV_per_atom_of_its_element": {"Sc 3d": 0.28, "Mo 4d": 0.99, "B 2p": 0.13}}, "structure": {"cell": {"a": 3.068, "c": 6.773}, "sites": [["Sc", "1a", 0, 0, 0], ["Mo", "1b", 0, 0, 0.5], ["B", "4h", "1/3", "2/3", 0.2588]], "relaxed_in": "r²SCAN", "starting_structure": "a calculated one from the Open Quantum Materials Database"}, "ground_state": {"method": "r²SCAN", "program": "our DFT code", "energy_above_hull_meV_per_atom": 74, "magnetic_order": "none"}, "notes_on_the_results": {"notes": ["Within 1.5 eV of the Fermi level the density of states, per eV and atom and averaged over about 0.1 eV, is highest (0.52) at +1.30 eV. Within 1.5 eV of the Fermi level it is lowest (0.093) at −1.15 eV.", "The remaining notes are on the crystal's structure and ground state.", "Another structure of this formula, one from OQMD in space group Immm, lies 40 meV per atom below the crystal."]}, "run_times": {"this_property": ["Our DFT code, r²SCAN single point with density of states (6 atoms, 1,014 k-points, 6,250-point k-mesh for the density of states): 21 s on 4 vCPUs (Intel Xeon)."]}}